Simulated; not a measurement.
{"formula": "PbF2", "space_group": "Pnma", "property": "effective masses", "method": {"name": "r²SCAN without spin–orbit coupling or phonons, as the bare bands' conductivity masses, averaged over each edge's carriers at 300 K", "program": "The DFT code and BoltzTraP2 26.3.1", "known_error": "Without spin–orbit coupling, masses in compounds of Tl, Pb, Bi, Po or At can be far off, and in our tests on two lead chalcogenides were about four times the measured ones or more."}, "notes": ["A carrier's mass is the harmonic mean over directions.", "The distance to the next band is the least at one k-point, among the states within 0.1 eV of the edge.", "Spin–orbit coupling on its heavy atoms can change the masses markedly.", "Coordinates of k are in the reciprocal axes of the conventional cell.", "The remaining notes are on the crystal's structure and ground state.", "Without spin–orbit coupling, the gap in r²SCAN of a halide of Tl or Pb is typically about 10% too narrow.", "With spin–orbit coupling a gap in r²SCAN is usually too narrow, so it needn't be nearer the real one than the gap without."], "structure": {"cell": {"a": 6.419, "b": 3.884, "c": 7.683}, "sites": [["Pb", "4c", 0.2445, 0.25, 0.1043], ["F", "4c", 0.0271, 0.25, 0.8482], ["F", "4c", 0.1406, 0.25, 0.4362]], "relaxed_in": "r²SCAN", "starting_structure": "a measured one from the Crystallography Open Database"}, "values": {"electron_mass_mₑ": 0.89, "electron_masses_by_direction_mₑ": {"along c": 0.88, "along b": 0.89, "along a": 0.89}, "electron_density_of_states_mass_mₑ": 0.9, "effective_density_of_conduction_states_at_300_K_per_cm3": 2.1e+19, "conduction_bottom_at": "Γ", "distance_to_the_next_conduction_band_eV": 0.38, "hole_mass_mₑ": 2.0, "hole_masses_by_direction_mₑ": {"along b": 1.8, "along a": 2.0, "along c": 2.1}, "hole_density_of_states_mass_mₑ": 3.0, "effective_density_of_valence_states_at_300_K_per_cm3": 1.3e+20, "valence_top_at": "near k = (0, 0.36, 0)", "distance_to_the_next_valence_band_eV": 0.16}, "ground_state": {"method": "r²SCAN", "program": "dft", "energy_above_hull_meV_per_atom": 0, "magnetic_order": "none"}, "run_times": {"this_property": ["r²SCAN single point with band energies, 2 runs (12 atoms, 54 k-points): 6 s (bands at 1 k-point) and 11 s (bands at 60 k-points) on 4 vCPUs (AMD EPYC).", "r²SCAN single point with band energies, 5 runs (12 atoms, 54 k-points): from 6 s (bands at 130 k-points) to 11 s (bands at 320 k-points) on 16 vCPUs (AMD EPYC), summing to 44 s.", "BoltzTraP2, band interpolation and Boltzmann transport (12 atoms, 7 bands, 690 irreducible k-points): 36 s on 4 vCPUs (AMD EPYC).", "Together these used 15 vCPU-minutes."]}}